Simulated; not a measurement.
{"formula": "WNi4Ru", "space_group": "F-43m", "property": "optical response and colour of a metal", "method": {"name": "r²SCAN", "program": "dft", "known_error": "In our tests on 21 metals, its reflectance near 633 nm missed the measured one by 4 percentage points in the median, but by 19 to 28 in copper, TiN and AuAl₂, and in an earlier test by 38 in VN."}, "notes": ["The spectrum is that of independent particles, without local fields or spin–orbit coupling. The free electrons' damping isn't calculated, but taken as 0.1 eV. The transitions between bands are smeared by 0.1 eV, and their lifetimes, which would smooth peaks and dips, are left out.", "A reflectance is a flat surface's at normal incidence, and the colour is that of its mirror reflection in daylight. They and ε are means over polarisations. The film is free-standing and has that mean ε, and the sunlight is AM1.5G. The sphere is far smaller than the wavelength, and a value for a range is a mean over photon energy.", "These are the figures of the magnetic order that is given, and can change much with that order. The plasma energy and colour can be far off if the moments are false.", "The lowest plasmon is taken as the first energy at which ε₁ rises through zero with an ε₂ under 2, or under 5 if that zero is sharp. The strongest peak of energy loss can lie far higher. Over 8 eV ε₁ often grazes zero, so the plasmon can be many eV wide, and another zero could have counted. Its energy hasn't been tested against measurement.", "The remaining notes are on the crystal's structure and ground state.", "The magnetic orders were compared without spin–orbit coupling, which is strong on Ru, and can change which is lowest.", "r²SCAN can give a metal moments that are too large, or that the real one lacks, and can choose the wrong order."], "structure": {"cell": {"a": 6.535}, "sites": [["W", "4a", 0, 0, 0], ["Ni", "16e", 0.6246, 0.6246, 0.6246], ["Ru", "4c", 0.25, 0.25, 0.25]], "relaxed_in": "r²SCAN", "starting_structure": "a calculated one from the Alexandria database"}, "values": {"unscreened_plasma_energy_of_free_electrons_eV": 3.04, "lowest_plasmon_eV": 9.51, "interband_onset_eV": null, "reflectance_percent": {"450 nm": 64, "550 nm": 67, "633 nm": 67, "650 nm": 67}, "permittivity_at_633_nm": {"ε1": -7.8, "ε2": 37}, "interband_ε2": {"0.5 eV": 160, "0.75 eV": 88, "1 eV": 51, "1.25 eV": 55, "1.5 eV": 58, "2 eV": 36, "3 eV": 23, "5 eV": 7.0}, "plasmonic_quality_−ε1/ε2_at_633_nm": 0.21, "colour_CIELAB": {"L*": 85, "a*": 1, "b*": 2, "C*": 2}, "sunlight_absorbed_by_an_opaque_piece_percent": 32, "daylight_through_a_10_nm_film_percent": 12, "absorption_of_a_small_sphere_in_water_um2_per_um3": {"400 to 700 nm": 8.9, "700 to 1350 nm": 2.6}, "mean_interband_ε2_from_800_to_2500_nm": 74}, "ground_state": {"method": "r²SCAN", "program": "dft", "energy_above_hull_meV_per_atom": 44, "magnetic_order": "ferromagnetic"}, "notes_on_the_results": {"notes": ["The mean ε₁ first rises through zero at 0.16 eV, but with an ε₂ of 265 that is too damped to count as a plasmon. The lowest zero that is sharp, or has little loss, is the plasmon at 9.51 eV.", "The mean ε₂ of the transitions between bands is already over 1 at 0.3 eV, the lowest energy that is looked at, so no onset is given. A clear window, in which it stays under 1 just above the plasmon, is looked for only where the plasmon lies under 5 eV.", "The absorption of a small sphere of it in water has no strong, clear peak between 0.5 and 5 eV, but rises to 60 μm² per μm³ by 5 eV. The sphere's plasmon needs ε₁ near −3.5 and a small ε₂."]}, "run_times": {"this_property": ["r²SCAN single point with independent-particle optics (6 atoms, 12×12×12 k-mesh, 107 bands, k·p interpolation between the k-points, spin-polarised): 3.4 min on 4 vCPUs (Intel Xeon)."]}}